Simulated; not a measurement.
{"formula": "MgHg3S4", "space_group": "P-43m", "property": "point defect", "of": {"defect": "N on S's site"}, "method": {"name": "r²SCAN+rVV10 supercell at one k-point, searched from several starting structures in PBEsol, corrected for its size, and set against HSE06's band edges", "program": "VASP 6.6.1, with our DFT code for the band edges and the permittivity, and pydefect 0.10.1 for the correction", "known_error": "Twenty-four acceptors' levels were 0.26 eV from measured ones on average, and mostly too deep; formation energies were 0.5 eV off for Schottky and Frenkel pairs, nearly all in halides, and a like calculation of neutral oxygen vacancies was 0.8 eV off."}, "notes": ["Charges from +3 to −1 were calculated, in a supercell of 48 atoms whose images lie 10.1 Å apart. There, at one mean-value k-point, away from Γ, VASP relaxed 18 defect structures with PBEsol, and then, with r²SCAN+rVV10, the best at each charge that the defect held. A relaxation stops, often at its first step in the second functional, once it is predicted to gain under 4 meV more in the first or 8 meV in the second, and that gain is counted. One that runs out of steps may have up to 50 meV left. The size correction (after Kumagai and Oba) uses a static permittivity of 16.6.", "Only the nearest neighbours are listed, so longer bonds may be left out.", "The remaining notes are on the crystal's structure and ground state.", "Without spin–orbit coupling, a narrow gap in r²SCAN+rVV10 of a compound of Sb, Te, Hg or Tl can be too wide as well as too narrow."], "caution": "Some of these results are doubtful; see the notes after them.", "structure": {"cell": {"a": 5.83}, "sites": [["Mg", "1a", 0, 0, 0], ["Hg", "3c", 0, 0.5, 0.5], ["S", "4e", 0.2422, 0.2422, 0.2422]], "relaxed_in": "r²SCAN+rVV10", "starting_structure": "a calculated one from the Alexandria database"}, "values": {"stable_charges": null, "transition_levels": null, "formation_energy_with_fermi_level_at_valence_band_top_eV": null, "formation_energy_with_fermi_level_in_mid_gap_eV": null}, "ground_state": {"method": "r²SCAN+rVV10", "program": "our DFT code", "energy_above_hull_meV_per_atom": 54, "magnetic_order": "none"}, "notes_on_the_results": {"notes": ["The band edges are HSE06's, by our DFT code, 1.4 eV apart. Aligned by the mean electrostatic potential, HSE06's valence-band top lies 0.35 eV below r²SCAN+rVV10's, and its conduction-band bottom 0.26 eV above r²SCAN+rVV10's, whose gap is 0.76 eV with the supercell's settings. These values leave out spin–orbit coupling, which narrows the ground state's gap by 0.03 eV. Unless it is said below, a deep level stays put while those edges move, so its depth changes by that edge's shift.", "The defect's levels aren't settled, since at a charge of +3 the whole cell rearranged. Started from the same rearrangement, the perfect supercell gains nothing that matters in PBEsol, so the rearrangement is the defect's own, and reaches too far for this cell.", "The study goes on without counting those runs of the defect, so none of the numbers below is settled. That leaves no calculated state at a charge of +3, though one there may be stable. It may lie far lower, so any formation energy below may be far too high, and any charge beyond those that were calculated is a guess. As the Fermi level rises through the gap, the defect's charge goes from +2 to −1. (+2/−1) lies 0.56 eV above the valence-band top and 0.81 eV below the conduction-band bottom. It takes more than one electron at once (negative U), and there the charge +1 lies 0.18 eV higher and 0 lies 0.31 eV higher. A missing state could only deepen the acceptor level.", "At a charge of −1, it has 1 Mg at 2.02 Å and 3 Hg at 2.19 Å, where S had 1 Mg at 2.45 Å and 3 Hg at 2.55 Å. At a charge of +2, with one unpaired electron and 85% of the atoms' spin on one N and one S, it has 1 S at 1.63 Å, 1 Mg at 2.03 Å and 1 Hg at 2.19 Å, where S had 1 Mg at 2.45 Å and 3 Hg at 2.55 Å (of which 2 Hg are now 3.50 to 4.41 Å away), and lies 1.4 Å off the site, and one S atom has moved 1.1 Å towards the defect's site.", "Formation energy, not settled: 3.81 eV with the Fermi level in mid-gap (2.82 eV at the valence-band top and 3.13 eV at the conduction-band bottom), under the conditions of growth that favour the defect most, with chemical potentials, counted from the elements at 0 K, of −1.03 eV for N and −0.48 eV for S, in equilibrium with elemental Hg, N₂ gas at 1000 K and 1 bar and solid HgS from the Materials Project. These energies put the crystal 54 meV per atom above its competing phases of other formulas, so it is taken as level with them, which narrows the chemical potentials' range or fixes them.", "At a charge of 0 the defect can capture an electron from the conduction-band bottom, which frees 1.12 eV. Its luminescence isn't settled, since its levels aren't, so these numbers are only for information. The atoms then move, by 2.8 amu^½ Å in mass-weighted distance, and give 0.14 eV to phonons, so the emission peaks at 0.98 eV. Of that relaxation, 0.11 eV is the correction for the cell's size, mostly for the ions' polarisation beyond it. The motion and its forces are only those within the cell. They relax too little within the cell for the phonons' energy to be told from noise, but by a classical estimate the band is 0.20 eV wide at half its height at 300 K. As it came, that energy is 27 meV, for a Huang–Rhys factor of 5.1, which is only for information. The two states' parabolas cross 1.7 eV up, which is the classical barrier to capture without light. Any error in HSE06's gap passes into these energies. This capture is at the level (0/−1), 0.25 eV above the valence-band top and 1.12 eV below the conduction-band bottom. That isn't among the levels above, since the state at a charge of 0 misses being stable by 0.31 eV where it comes nearest. In that state, with one unpaired electron, it has 1 Mg at 2.03 Å and 3 Hg at 2.20 Å, where S had 1 Mg at 2.45 Å and 3 Hg at 2.55 Å.", "At a charge of +3 at least one starting structure didn't settle, or rearranged the whole cell, and is left out.", "These further numbers aren't settled. A state at a charge of +3 isn't counted, since the whole cell rearranged. If it is counted, then by r²SCAN+rVV10's own states, at +3, +2, +1, 0 and −1, (+3/−1) lies 0.60 eV above the valence-band top."]}, "run_times": {"this_property": ["Our DFT code, r²SCAN single point, 2 runs (8 atoms): 7 s (54 k-points) and 13 s (256 k-points) on 4 vCPUs (Intel Xeon).", "Our DFT code, r²SCAN single point with band energies, 2 runs (8 atoms, 108 k-points): 5 s (bands at 3 k-points) and 9 s (bands at 51 k-points) on 4 vCPUs.", "Our DFT code, HSE06 single point (8 atoms, 5×5×5 k-mesh): 22 s on 16 vCPUs (AMD EPYC).", "Our DFT code, r²SCAN single point with band energies (8 atoms, 5×5×5 k-mesh, bands at 4 k-points): 6 s on 4 vCPUs (AMD EPYC).", "Our DFT code, r²SCAN DFPT Γ-point phonons, permittivity and Born charges with their ground state (8 atoms, 108 k-points, 9×9×9 k-mesh for the density and further k-points of its own for the field's response): 50 s on 16 vCPUs (AMD EPYC).", "pydefect, finite-size charge corrections, 25 runs: 2 to 3 s each on 4 vCPUs, summing to 60 s.", "Its runs, timed or not, include those on the perfect crystal, and any on an element, but not those behind its hull of competing phases."]}}